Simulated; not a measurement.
{"step": "H in the O vacancy + H on a nearby anion → the vacancy + H₂, in a cell of charge +2", "site": "a vacancy of O", "place": "0.6 Å into the amorphous ZrO₂ from interface 1, amorphous ZrO₂ under amorphous Al₂O₃", "stack": "amorphous ZrO₂ on amorphous Al₂O₃", "series": ["the reactions of one O vacancy (at O210, a vacancy of O) in a stack of amorphous ZrO₂ on amorphous Al₂O₃, by the reagent", "the step H in the O vacancy + H on a nearby anion → the vacancy + H₂, in a cell of charge +2, at the O vacancy of amorphous ZrO₂ in a stack of amorphous ZrO₂ on amorphous Al₂O₃, by its depth at interface 1, amorphous ZrO₂ under amorphous Al₂O₃"], "model": "The clean cell has 250 atoms and is 11.0 × 11.0 Å in the plane. It repeats 12 Å of amorphous ZrO₂ and 11 Å of amorphous Al₂O₃, with no vacuum. The periodic stack has 12 Å of amorphous ZrO₂ and 11 Å of amorphous Al₂O₃, with two abrupt interfaces and no hydrogen. Both glasses were melted and quenched together, with walls to keep their cations from mixing, on the learned potential NEP89, and then annealed on the learned potential PET-MAD, while a restraint kept the layers from polarising along the normal. This one was chosen from 8 that r²SCAN relaxed, by their energies, gaps, built-in fields and odd coordinations. It was made with Hf, of which Zr then replaced all. r²SCAN aged it by keeping whichever of 294 local disturbances lowered it, and relaxed its atoms and its period at a fixed area. The glass rearranged a little on that replacement, with atoms moving by up to 1.3 Å. It is one model of many possible local structures.", "method": "Plane-wave PAW DFT in our DFT code, with waves that fade out about a cutoff of 510 eV and end at 561, the one k-point (¼, ¼, ¼) and 0.01 eV of Gaussian smearing. A model of springs sketched routes for this step, with its possible partners and the sides from which they meet. A learned potential followed those, and proposed 4 routes. The meta-GGA r²SCAN took a single point at each one's top, and relaxed the ends of the lowest 3, with all atoms free in a fixed lattice. It ran a climbing-image nudged elastic band of five inner images on 1 of them. The screened hybrid HSE06 then relaxed that route's ends and band again. The values in the double range-separated hybrid HISS are single points on HSE06's structures. A charge's periodic images are removed by this study's own solution of Komsa and Pasquarello's model for layered dielectrics. A band edge is the bulk's in the same functional, lined up by the potential in its layer. Every functional's start, top and end were solved with a search for lower electronic states. This is one step at one site of one model, and another mechanism can be lower. The energies have no vibrations, tunnelling or temperature.", "known_errors": "Against 10 measured activation energies of H₂'s reaction with dangling bonds and of the H's loss, with zero-point terms, HSE06 was 0.35 eV off on average (16% of their size). That missed our marks, but beat predicting no change between like cases. The others' mean misses were: HISS 0.36 eV (17%), r²SCAN 0.39 eV (18%). At the Si and Ge of a channel, its barriers counted from H₂ in the gas were on average 0.33 eV too low (21%), and its energies to free an H atom 0.48 eV too high (18%). Some of the measured barriers count from H₂ dissolved in the oxide, which could move that first error by 0.1 eV (6%) either way. Those are all in Si, SiGe, SiC or SiO₂, and no other material's, passivant's or step's energy was checked. In 162 cases drawn at random, a wider search from another seed found a top over 0.1 eV lower in r²SCAN for 11, by up to 1.05 eV (65% of its barrier). In 124 cases, VASP's r²SCAN barrier on the same structures differed by 0.01 eV on average (0.9%).", "notes": ["In HSE06 O50 has left its own site at the end, and lies 0.7 Å from the vacancy's. So the vacancy has moved, and the energies that use the end include that move.", "In r²SCAN the start lies under 0.03 eV below the top, and so is hardly a minimum.", "In r²SCAN another route's start, with the reactants placed otherwise, lies 0.55 eV under this one's, so the barrier from there is that much higher.", "In r²SCAN another route's end, with the products placed otherwise, lies 0.11 eV under this one's, so the barrier from there is that much higher.", "The two paths differ in whether Zr4–O234, Zr31–O99, O86–Al161, Zr16–O99 and Zr33–O215 change, so some of the functionals' spread may come from that."], "conventions": "The reaction energy is the end's less the start's. Each is this route's own local minimum, with the reactants or the products side by side, and their lowest form can lie well under it. Atoms keep their numbers in the clean stack, but for added ones and the site's own H, which follow those, and z runs across the layers. Each near atom is given in one periodic image, so a bond may cross the cell's edge. An IAO charge is an atom's charge in our DFT code's intrinsic atomic orbitals. This thin cell's gap is wider than the bulk's, so it can hold a carrier on atoms that it would leave in a thick layer.", "bonds_in_HSE06": {"broken": ["Zr2–H251", "Zr4–O234", "Zr15–O50", "Zr17–H251", "Zr19–O215", "Zr31–O99", "O86–Al161", "O100–H252"], "formed": ["Zr4–O53", "Zr12–O50", "Zr16–O99", "Zr22–O53", "Zr33–O215", "Zr40–O111", "H251–H252"]}, "barrier_eV": {"HSE06": 0.09, "HISS": 0.13, "r²SCAN": 0.02}, "reverse_barrier_eV": {"HSE06": 1.11, "HISS": 1.19, "r²SCAN": 1.19}, "reaction_energy_eV": {"HSE06": -1.03, "HISS": -1.06, "r²SCAN": -1.17}, "agreement_of_the_functionals": {"spread_of_the_barrier": "0.11 eV, or 122% of HSE06's barrier", "all_give_the_reaction_energy_one_sign": true}, "paths": {"HSE06": {"distance_along_it_angstrom": [0.0, 0.38, 1.51, 2.65, 3.83, 4.89, 5.95], "uncorrected_energy_eV": [0.0, 0.1, -0.08, -0.2, -0.78, -0.98, -1.02], "lengths_angstrom": {"Zr2–H251": [2.03, 2.11, 2.64, 3.41, 3.49, 3.53, 3.47], "Zr4–O53": [3.02, 3.06, 3.03, 2.85, 2.66, 2.48, 2.34], "Zr4–O234": [2.48, 2.47, 2.48, 2.57, 2.72, 2.76, 2.85], "Zr12–O50": [3.58, 3.56, 3.48, 3.18, 2.36, 2.26, 2.25], "Zr12–H251": [3.16, 3.14, 2.75, 2.87, 2.99, 3.3, 3.26], "Zr15–O50": [2.09, 2.1, 2.21, 2.6, 3.55, 3.81, 3.8], "Zr16–O99": [2.93, 2.94, 2.94, 2.93, 2.94, 2.9, 2.49], "Zr17–H251": [2.19, 2.31, 2.73, 3.14, 3.39, 3.67, 3.7], "Zr19–O215": [2.22, 2.22, 2.22, 2.25, 2.32, 2.54, 3.0], "Zr22–O53": [3.24, 3.27, 3.25, 3.13, 2.99, 2.54, 2.41], "Zr31–O99": [2.38, 2.38, 2.41, 2.42, 2.38, 2.46, 2.88], "Zr33–O215": [2.9, 2.92, 2.93, 2.9, 2.86, 2.64, 2.34], "Zr40–O111": [3.08, 3.06, 3.01, 2.95, 2.89, 2.7, 2.45], "O86–Al161": [2.06, 2.06, 2.07, 2.07, 2.08, 2.17, 2.42], "O100–H252": [1.03, 1.28, 1.88, 2.2, 2.24, 2.19, 2.19], "H251–H252": [1.22, 0.93, 0.76, 0.75, 0.74, 0.75, 0.75]}}, "r²SCAN": {"distance_along_it_angstrom": [0.0, 0.24, 1.09, 2.24, 3.14, 4.24, 5.2], "uncorrected_energy_eV": [0.0, 0.03, -0.18, -0.31, -0.64, -1.07, -1.13], "lengths_angstrom": {"Zr2–H251": [2.05, 2.1, 2.42, 3.24, 3.44, 3.57, 3.53], "Zr4–O53": [2.95, 2.98, 2.98, 2.86, 2.71, 2.57, 2.4], "Zr12–O50": [3.54, 3.53, 3.48, 3.25, 2.6, 2.26, 2.25], "Zr12–H251": [3.14, 3.13, 2.79, 2.78, 2.84, 3.24, 3.27], "Zr15–O50": [2.12, 2.13, 2.2, 2.48, 3.21, 3.75, 3.82], "Zr17–H251": [2.24, 2.32, 2.61, 3.0, 3.22, 3.6, 3.66], "Zr19–O215": [2.26, 2.25, 2.25, 2.28, 2.33, 2.43, 2.84], "Zr22–O53": [3.26, 3.28, 3.28, 3.19, 3.09, 2.87, 2.43], "Zr40–O111": [3.01, 3.0, 2.96, 2.9, 2.85, 2.74, 2.56], "O100–H252": [1.06, 1.23, 1.81, 2.1, 2.22, 2.2, 2.18], "H251–H252": [1.16, 0.97, 0.76, 0.75, 0.74, 0.74, 0.74]}}}, "hydrogen's_vibrations_in_r²SCAN": {"moving_atoms_with_all_others_held": ["H251", "H252"], "harmonic_modes_per_cm": {"start": [797, 914, 1203, 1369, 1467, 1966], "top": [290, 687, 937, 1321, 1473, 1899], "end": [299, 520, 607, 697, 925, 4343]}, "note": "The top's unstable mode needs atoms that are held here, so it isn't among these, and the top's zero-point term keeps a mode too many.", "zero_point_energy_to_add_eV": {"barrier": {"H": -0.069, "D": -0.049}, "reverse_barrier": {"H": -0.049, "D": -0.034}, "reaction_energy": {"H": -0.02, "D": -0.014}}}, "rates": {"about": "Estimates as (kT/h) exp(−barrier/kT), with any zero-point term above, and with no entropy or tunnelling. They are for atoms that already lie as at that end, so the supply of a reactant isn't in them. A barrier under 0.15 eV has none, nor has a path with no top between its ends, or an end that is held or that lies over a dip. The isotope ratio is from the harmonic partition functions of the modes above. An error of 0.1 eV is a factor of 18 at 125 °C, and of 6 at 400 °C.", "reverse at 125 °C": {"log10_per_second": {"HSE06": -0.5, "HISS": -1.5, "r²SCAN": -1.5}, "spread_in_decades": 1.0, "rate_over_that_with_D_for_every_moving_H": 1.9}, "reverse at 400 °C": {"log10_per_second": {"HSE06": 5.2, "HISS": 4.6, "r²SCAN": 4.6}, "spread_in_decades": 0.6, "rate_over_that_with_D_for_every_moving_H": 1.6}}, "electrons_in_HSE06": {"gap of amorphous ZrO₂, eV": 5.06, "start": {"iao_charges": {"H251": -0.29, "H252": 0.31, "Zr2": 1.56, "Zr17": 1.64, "Zr12": 1.62, "O100": -0.76}, "localised orbitals over the valence edge of amorphous ZrO₂": [{"eV": 4.84, "spin": "both", "filling": 0.0, "largest_shares": {"Zr23": 0.16, "Zr17": 0.13, "Zr15": 0.05, "Zr27": 0.04}}]}, "top": {"iao_charges": {"H251": -0.19, "H252": 0.21, "Zr2": 1.59, "Zr17": 1.66, "Zr12": 1.62, "O100": -0.83}, "localised orbitals over the valence edge of amorphous ZrO₂": [{"eV": 4.82, "spin": "both", "filling": 0.0, "largest_shares": {"Zr23": 0.12, "Zr17": 0.09, "Zr15": 0.08, "Zr2": 0.07}}]}, "end": {"iao_charges": {"H251": 0.05, "H252": 0.03, "Zr2": 1.63, "Zr17": 1.7, "Zr12": 1.63, "O100": -0.91}}}, "ends_in_HSE06": {"start": [{"atom": "H251", "bonds_angstrom": {"Zr2": 2.034, "Zr17": 2.195}, "bond_angles_degrees": [116.0]}, {"atom": "H252", "bonds_angstrom": {"O100": 1.028}}, {"atom": "Zr2", "bonds_angstrom": {"O48": 1.975, "O226": 2.029, "H251": 2.034, "O221": 2.111, "O247": 2.12, "O50": 2.245}}, {"atom": "Zr17", "bonds_angstrom": {"O197": 2.058, "O85": 2.115, "O93": 2.123, "O50": 2.124, "O201": 2.129, "H251": 2.195, "O81": 2.449}}, {"atom": "Zr12", "bonds_angstrom": {"O53": 2.034, "O104": 2.094, "O64": 2.11, "O54": 2.114, "O93": 2.144, "O48": 2.169}}, {"atom": "O100", "bonds_angstrom": {"H252": 1.028, "Al152": 1.916, "Al123": 1.979, "Al172": 1.986}, "bond_angles_degrees": [91.5, 92.1, 95.7, 101.8, 119.5, 157.5]}], "end": [{"atom": "H251", "bonds_angstrom": {"H252": 0.745}}, {"atom": "H252", "bonds_angstrom": {"H251": 0.745}}, {"atom": "Zr2", "bonds_angstrom": {"O48": 1.985, "O226": 2.018, "O50": 2.044, "O247": 2.055, "O221": 2.136}}, {"atom": "Zr17", "bonds_angstrom": {"O201": 2.001, "O197": 2.003, "O85": 2.073, "O50": 2.099, "O81": 2.223, "O93": 2.826}}, {"atom": "Zr12", "bonds_angstrom": {"O104": 2.103, "O53": 2.114, "O64": 2.14, "O93": 2.15, "O54": 2.178, "O48": 2.212, "O50": 2.25}}, {"atom": "O100", "bonds_angstrom": {"Al123": 1.813, "Al152": 1.859, "Al172": 1.882}, "bond_angles_degrees": [96.3, 100.9, 157.9]}]}, "near_atoms_in_HSE06_angstrom": {"start": {"H252": [-0.02, -0.07, 0.26], "H251": [-0.07, 0.2, -0.92], "O100": [-0.17, -0.24, 1.27], "Al172": [-0.11, 1.71, 1.64], "Al123": [-0.99, -2.01, 0.93], "Zr2": [0.78, -1.38, -1.89], "O81": [-1.53, 2.02, 0.52], "Zr17": [-2.22, 0.48, -1.26], "O221": [-0.46, -2.6, -0.69], "O201": [-2.54, -1.04, 0.21], "Al152": [1.27, -0.89, 2.35], "O50": [-1.35, -1.01, -2.5], "O48": [1.79, 0.18, -2.56], "O96": [1.46, 1.07, 2.52], "O116": [0.69, -2.51, 1.78], "O247": [2.47, -1.88, -0.71], "O242": [3.16, 0.69, 0.29], "O196": [0.52, 3.29, 1.01], "O93": [-1.31, 1.64, -2.78], "O64": [1.99, 2.58, -2.16], "Al162": [3.15, 1.3, 1.96], "O188": [-1.73, -2.68, 2.42], "Zr12": [0.67, 1.74, -3.58], "O197": [-3.76, 1.63, -0.52], "O119": [0.71, -1.02, 3.99], "Zr15": [-1.67, -3.07, -2.49], "O226": [0.3, -2.41, -3.57], "O85": [-3.64, 0.28, -2.81], "O104": [0.08, 0.36, -5.03], "O82": [1.86, -4.33, -1.87], "Zr22": [1.88, 4.52, -1.73], "O53": [-0.14, 3.54, -4.06], "Zr40": [-0.89, -1.55, -5.34], "O54": [2.25, 2.11, -4.94], "O215": [-2.66, 4.99, -4.71], "Zr4": [2.37, 4.12, -5.66], "O111": [0.04, -0.03, -7.84], "Zr31": [-3.12, -4.29, -5.79], "Zr19": [-4.74, 4.23, -4.63], "Zr33": [-1.17, 3.97, -6.98], "Zr16": [-4.0, 2.17, -7.35], "O234": [3.87, -4.98, -6.17], "O99": [-4.51, 4.94, -6.57], "Al161": [-0.32, -1.34, 10.74], "O86": [-1.96, -0.9, -11.65]}, "top, those over 0.1 Å from the start": {"H252": [0.0, 0.0, 0.0], "H251": [0.01, 0.26, -0.89]}, "end, those over 0.1 Å from the start": {"H252": [0.89, 1.06, -0.19], "H251": [1.19, 1.73, -0.13], "Al172": [-0.07, 1.59, 1.59], "Al123": [-0.91, -1.87, 0.91], "Zr2": [1.03, -1.29, -1.83], "Zr17": [-2.19, 0.55, -1.04], "O221": [-0.58, -2.31, -0.87], "O201": [-2.62, -0.97, 0.2], "O50": [-0.27, 0.29, -1.85], "O48": [2.19, 0.11, -2.63], "O116": [0.73, -2.55, 1.66], "O247": [2.61, -1.9, -0.67], "O242": [3.44, 0.66, 0.3], "O196": [0.47, 3.33, 1.09], "O93": [-1.33, 2.17, -3.19], "O64": [2.17, 2.51, -2.03], "Zr12": [0.74, 1.62, -3.36], "Zr15": [-1.46, -3.25, -2.54], "O226": [0.32, -2.25, -3.46], "O85": [-3.28, 0.11, -2.75], "O104": [0.15, 0.33, -4.91], "Zr22": [1.86, 4.48, -1.9], "O53": [0.57, 3.68, -3.78], "Zr40": [-0.75, -1.44, -5.55], "O54": [2.26, 1.95, -4.89], "O215": [-2.08, 4.92, -4.92], "Zr4": [2.19, 4.04, -5.43], "O111": [-0.05, -0.18, -7.52], "Zr31": [-2.91, -4.23, -5.7], "Zr19": [-4.98, 4.18, -4.66], "Zr33": [-1.3, 3.99, -6.92], "Zr16": [-4.12, 2.26, -7.37], "O234": [4.07, -4.95, -6.17], "O99": [-4.56, 4.59, -6.61], "Al161": [-0.22, -1.37, 10.7], "O86": [-2.22, -0.86, -11.59]}}, "run_times": ["r²SCAN relaxation in our DFT code (250 atoms): 46 s on 16 vCPUs (AMD EPYC).", "r²SCAN single point with a search for lower states in our DFT code, 4 runs (250 to 251 atoms): 138 to 506 s each on 16 vCPUs (AMD EPYC, Intel Xeon).", "sketches of the reaction's routes from a model of springs: 5 s on 2 vCPUs (AMD EPYC).", "searches for saddles and their ends with a learned potential, and not DFT (251 atoms): 29 s on one shared H100.", "r²SCAN single point in our DFT code, 4 runs (251 atoms): 36 to 107 s each on 16 vCPUs (AMD EPYC, Intel Xeon).", "r²SCAN relaxation of a reaction's end in our DFT code, 6 runs (251 atoms): 140 to 898 s each on 16 vCPUs (AMD EPYC, Intel Xeon).", "r²SCAN elastic band in our DFT code (251 atoms): 1,144 s on 16 vCPUs (Intel Xeon).", "HSE06 relaxation in our DFT code (250 atoms): 357 s on 16 vCPUs (AMD EPYC).", "HSE06 single point with a search for lower states in our DFT code (250 atoms): 613 s on 32 vCPUs (AMD EPYC).", "HSE06 relaxation of a reaction's end in our DFT code, 2 runs (251 atoms): 388 to 812 s each on 16 vCPUs (AMD EPYC, Intel Xeon 6975P-C).", "HSE06 elastic band in our DFT code (251 atoms): 1,804 s on 32 vCPUs (AMD EPYC).", "HSE06 single point with a search for lower states in our DFT code, 3 runs (251 atoms): 38 to 39 s each on one H100.", "HISS single point with a search for lower states in our DFT code, 3 runs (251 atoms): 55 to 57 s each on one H100.", "HISS single point with a search for lower states in our DFT code (250 atoms): 638 s on 32 vCPUs (AMD EPYC).", "r²SCAN displacements of hydrogen in our DFT code, 3 runs (251 atoms): 210 to 892 s each on 16 vCPUs (AMD EPYC, Intel Xeon)."]}